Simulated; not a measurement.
{"property": "formation energy and charge levels of a defect in a 2D semiconductor or insulator", "host": "monolayer BiOCl (matlockite type)", "formula": "BiOCl", "defect": "an adatom of O", "symbol": "O_ad", "series": ["Adatoms on monolayer BiOCl, with what is put in changing", "Monolayers with O as an adatom, with the host changing"], "method": "Plane-wave PAW DFT in our DFT code, on a free-standing monolayer that repeats only in its plane, with no symmetry and no vibrations. r²SCAN+rVV10 made 89 rough relaxations in a cell of 54 sites at one k-point, from different sites, remade bonds, random moves and net spins, and from the lowest neutral shapes among 120 relaxations in the learned potential PET-MAD and in another. r²SCAN+rVV10 relaxed the lowest few at each charge in the main cell of 150 sites at Γ, and HSE06, which has no dispersion here, relaxed the lowest few of those, and each charge's shape at the next. r²SCAN+rVV10 also tried HSE06's lowest. rev-vdW-DF2 relaxed only r²SCAN+rVV10's lowest, or failing that HSE06's. Each of these three functionals has its own lattice, which is held. Forces were brought under 0.025 eV/Å. The charges from −2 to +2 were tried. The screened hybrid is a single point on HSE06's structure. It is r²SCAN with a share of exact exchange that follows the sheet's calculated screening, from 16% at short range to 100% at long range. Spin–orbit coupling is only in the values that name it, which are single points with any moment along the normal. Each listed charge's lowest state in the main cell was tested by our DFT code's search for lower electronic states. A charged cell is corrected to a lone defect by our own form of the dielectric-slab correction (after Komsa and others, Phys. Rev. X 4, 031044), with r²SCAN+rVV10's static polarisabilities and the far atoms' potentials.", "lab_check_and_known_error": "This kind missed its lab check for levels, sites and ionisation energies, and passed it for the type of doping. The levels were measured by tunnelling in Mo and W dichalcogenides on substrates, while these sheets are free, and are themselves uncertain by 0.1 to 0.35 eV. With spin–orbit shifts added, HSE06's one-electron levels missed 21 measured depths by 0.30 eV on average (14% of the gap, against a mark of 10%), mostly by being shallower, and ordered 87% of clearly different pairs rightly. Its charge transition levels missed 12 by 0.29 eV (15%), the screened hybrid's by 0.27 (14%), and both ordered only 55% rightly. HSE06 had the measured type of doping in 24 of 26 cases, and the site, shape or spin in 10 of 14, some of them measured on thicker crystals, and two hosts' ionisation energies missed by 3% on average. Before doubtful measurements were set aside those were 25 of 29, 10 of 15 and, for three hosts, 6%. No formation energy was checked against a measurement. In r²SCAN+rVV10, and mostly in Mo and W dichalcogenides, a cell about twice as large moved formation energies and levels by 0.02 eV on average (under 1% of the mean energy or gap), though a shallow carrier's can move by 0.2. In that functional VASP repeated 49 formation energies to 0.02 eV on average (0.7% of their mean size), and 99 levels to under 0.01 eV (0.3% of the gap). In 59 cases from across this kind, a search with three times the starts found an HSE06 state that was over 0.1 eV lower (4% of a typical gap) at 10 of 195 charges, by up to 0.85 eV, though at none in a Mo or W dichalcogenide.", "definitions": "A defect counts as named while its guests stay near their sites and no other atom leaves its own by most of a bond. Other defects of the same atoms, such as swaps, weren't searched in full. Charge transition levels are thermodynamic, between the lowest shapes and spins found at each charge, and include the weakly screened energy of charging a sheet in vacuum. Of the band gaps, only the screened hybrid's and G₀W₀'s have that energy too, so a level just beyond another method's edge (a negative depth) can be inside a free sheet's gap. The screened hybrid's depths can be a few tenths of an eV too large, as its gap is mostly wider than G₀W₀'s and lacks spin–orbit coupling. A substrate or a dielectric would narrow the gap, and make donors and acceptors shallower. A carrier spreads over the cell if its mean weight on the outer half of the atoms is over 60% of that on all. A charge that is only such a carrier isn't counted, and a method that doesn't hold a charge has no value for its levels. A defect that is positive at mid-gap acts as a donor, and one that is negative as an acceptor, while a neutral one may still be a deep trap. There two charges are given where a level lies within 0.1 eV, and a neutral defect's spread carrier counts as given up. The screening length is 2π times the in-plane polarisability. One-electron levels are Kohn–Sham eigenvalues above that method's valence band, aligned by the far atoms with no charge correction. They're among the ten bands on either side of the last filled one, less those that spread over the cell. Without spin or spin–orbit coupling each holds two electrons. HSE06's solid reservoirs have r²SCAN+rVV10's cells, which are scaled to its own minimum unless they hold layers, chains or molecules. In a limit that is rich in one of the host's elements, the monolayer sets the other's, and no further compound is considered. A method in which the monolayer is unstable against its elements has no such limits. Heights count from the bent sheet, and nearest atoms are in Å from the defect's middle, with z along the normal. Moments are Hirshfeld's. A small v is a vacancy.", "notes": ["In HSE06 and r²SCAN+rVV10 neutral O_ad is metastable, since the same atoms are lower as another defect, which is described at the end. No barrier between them was calculated, and no other neutral value is of that form.", "O_ad(-2) is counted, in r²SCAN+rVV10 and the runs that start from it, with another shape. There: One Bi lies 1.84 Å outwards from a site of Bi, with 1 O at 1.90 Å and 4 Cl at 2.92 Å. From it, that site's other neighbours are 4 O at 3.77 Å. One O lies 2.35 Å beyond the sheet's outer plane of atoms, in line with a site of Bi along the normal, with 1 Bi at 1.90 Å.", "At the charge +1 the atoms ended in HSE06 as another defect than when neutral, or didn't settle, so the levels and the stable charges leave it out."], "host_values": {"lattice_constants_Å": {"HSE06": [3.855], "r²SCAN+rVV10": [3.851], "rev-vdW-DF2": [3.877]}, "bonds_in_HSE06_Å": {"Bi–O": [2.3], "Bi–Cl": [3.06]}, "band_gap_eV": {"HSE06": 3.77, "screened hybrid": 4.93, "r²SCAN+rVV10": 3.2, "rev-vdW-DF2": 2.75, "r²SCAN+rVV10 with spin–orbit coupling": 2.85, "G₀W₀ from r²SCAN, on HSE06's structure": 4.82}, "valence_band_from_the_vacuum_eV": {"HSE06": -8.18, "screened hybrid": -8.81, "r²SCAN+rVV10": -7.71, "rev-vdW-DF2": -7.66, "r²SCAN+rVV10 with spin–orbit coupling": -7.74}, "static_screening_length_in_r²SCAN+rVV10_Å": 226.0, "carriers_trapped_by_the_perfect_sheet": {"about": "In the same cells and methods, the sheet with no defect was searched for a pair of holes or of electrons that traps itself, from joined atoms and broken bonds, and in HSE06 for a single carrier, from a few distortions. A positive depth means that they are lower trapped than in the band, and a negative one that the state is metastable. No barrier to trapping was calculated, and none of this was checked against a measurement.", "states": [{"carriers": "two electrons", "structure_in_HSE06": "Of the host's atoms, these have drawn together: Bi–Bi from 3.86 to 3.00 Å. Of the host's atoms, these have drawn apart: Bi–O from 2.30 to 2.90 Å and Bi–O from 2.30 to 2.91 Å.", "transition": "(0/-2)", "below_the_conduction_band_eV": {"HSE06": -0.48, "screened hybrid": 0.02, "r²SCAN+rVV10": -0.71}}, {"carriers": "a hole", "structure_in_HSE06": "No bond is made or broken. The largest moment is 0.16 μB, on Bi.", "transition": "(+1/0)", "above_the_valence_band_eV": {"HSE06": -0.05, "screened hybrid": 0.51}}, {"carriers": "two holes", "structure_in_HSE06": "One O lies 1.30 Å sideways from a site of O, with 1 O at 1.45 Å and 2 Bi at 2.29 Å. From it, that site's other neighbours are 3 O at 3.00 (×2) and 3.87 Å and 2 Bi at 3.45 Å.", "transition": "(+2/0)", "above_the_valence_band_eV": {"HSE06": 0.07, "screened hybrid": 0.5, "r²SCAN+rVV10": -0.53}}]}, "formation_energy_eV_per_formula_unit": {"HSE06": -3.67, "r²SCAN+rVV10": -4.31, "rev-vdW-DF2": -4.11}}, "formation_energy_when_neutral_eV": {"caution": "Some of these results are doubtful; see the notes after them.", "from O₂ gas": {"HSE06": 2.47, "r²SCAN+rVV10": 2.39, "rev-vdW-DF2": 2.15}, "notes_on_the_results": {"caution": ["At the charge 0 the same atoms were 1.6 eV lower as another defect, in HSE06, which isn't counted."]}}, "energy_released_as_the_free_neutral_atom_joins_the_sheet_eV": {"HSE06": 0.24, "r²SCAN+rVV10": 0.45, "rev-vdW-DF2": 0.94}, "charge_with_the_Fermi_level_at_mid_gap": {"r²SCAN+rVV10": "-1"}, "charges_stable_within_the_gap": {"HSE06": [2, 0, -1, -2], "screened hybrid": [2, 0, -1, -2]}, "charge_transition_levels": [{"transition": "(+2/0)", "caution": "Some of these results are doubtful; see the notes after them.", "from_the_vacuum_eV": {"HSE06": -7.21, "screened hybrid": -7.26, "r²SCAN+rVV10": -7.11, "rev-vdW-DF2": -7.19, "r²SCAN+rVV10 with spin–orbit coupling": -7.13}, "above_the_valence_band_eV": {"HSE06": 0.97, "screened hybrid": 1.55, "r²SCAN+rVV10": 0.6, "rev-vdW-DF2": 0.47, "r²SCAN+rVV10 with spin–orbit coupling": 0.61}, "below_the_conduction_band_eV": {"HSE06": 2.8, "screened hybrid": 3.38, "r²SCAN+rVV10": 2.6, "rev-vdW-DF2": 2.28, "r²SCAN+rVV10 with spin–orbit coupling": 2.24}, "notes_on_the_results": {"caution": ["At the charge +2 the same atoms were 0.2 eV lower as another defect, in HSE06, which isn't counted. At the charge 0 the same atoms were 1.6 eV lower as another defect, in HSE06, which isn't counted. The charge +1 is left out, and may be lower than both at this level, which therefore doesn't show a negative U."]}}, {"transition": "(0/-1)", "caution": "Some of these results are doubtful; see the notes after them.", "from_the_vacuum_eV": {"HSE06": -6.33, "screened hybrid": -6.55, "r²SCAN+rVV10": -6.27, "rev-vdW-DF2": -6.0, "r²SCAN+rVV10 with spin–orbit coupling": -6.41}, "above_the_valence_band_eV": {"HSE06": 1.85, "screened hybrid": 2.26, "r²SCAN+rVV10": 1.44, "rev-vdW-DF2": 1.66, "r²SCAN+rVV10 with spin–orbit coupling": 1.32}, "below_the_conduction_band_eV": {"HSE06": 1.92, "screened hybrid": 2.67, "r²SCAN+rVV10": 1.76, "rev-vdW-DF2": 1.09, "r²SCAN+rVV10 with spin–orbit coupling": 1.52}, "notes_on_the_results": {"caution": ["At the charge 0 the same atoms were 1.6 eV lower as another defect, in HSE06, which isn't counted. At the charge -1 the same atoms were 0.7 eV lower as another defect, in r²SCAN+rVV10's rough search, which isn't counted."]}}, {"transition": "(-1/-2)", "caution": "Some of these results are doubtful; see the notes after them.", "from_the_vacuum_eV": {"HSE06": -5.92, "screened hybrid": -5.71, "r²SCAN+rVV10": -5.68, "rev-vdW-DF2": -6.03, "r²SCAN+rVV10 with spin–orbit coupling": -5.92}, "above_the_valence_band_eV": {"HSE06": 2.26, "screened hybrid": 3.1, "r²SCAN+rVV10": 2.03, "rev-vdW-DF2": 1.63, "r²SCAN+rVV10 with spin–orbit coupling": 1.82}, "below_the_conduction_band_eV": {"HSE06": 1.51, "screened hybrid": 1.83, "r²SCAN+rVV10": 1.17, "rev-vdW-DF2": 1.12, "r²SCAN+rVV10 with spin–orbit coupling": 1.03}, "notes_on_the_results": {"caution": ["At the charge -2, r²SCAN+rVV10 has another shape or spin than HSE06, and rev-vdW-DF2 starts from that. At the charge -1 the same atoms were 0.7 eV lower as another defect, in r²SCAN+rVV10's rough search, which isn't counted. At the charge -2 the same atoms were 1.1 eV lower as another defect, in r²SCAN+rVV10's rough search, which isn't counted."]}}], "agreement_of_the_methods": "HSE06, r²SCAN+rVV10 and rev-vdW-DF2 agree on the sign of the formation energy from the elements, and span 0.32 eV, or 13% of the largest. From the vacuum, the 4 functionals' (+2/0) levels span 0.15 eV, or 4% of HSE06's gap. From the vacuum, the 4 functionals' (0/-1) levels span 0.55 eV, or 15% of HSE06's gap. From the vacuum, the 4 functionals' (-1/-2) levels span 0.35 eV, or 9% of HSE06's gap.", "states": [{"charge": 2, "method": "HSE06", "net_spin_μB": 0, "structure": "One O lies 0.25 Å beyond the sheet's outer plane of atoms, with 1 Cl at 1.63 Å and 1 Bi at 2.13 Å. Of the host's atoms, these have drawn together: Bi–Cl from 3.06 to 2.60 Å. Of the host's atoms, these have drawn apart: Bi–Cl from 3.06 to 3.60 Å and Bi–Cl from 3.06 to 3.75 Å.", "Bader_charges_e": ["O -0.71"], "one_electron_levels_in_the_gap_eV": {"HSE06": ["1.93: empty, 51% on O, 27% on Bi, 22% on Cl"], "r²SCAN+rVV10 with spin–orbit coupling": ["1.00 (×2): empty"]}, "charge_correction_eV": 2.16, "nearest_atoms": ["O 0.00 0.00 2.94", "Cl -1.15 -1.15 3.10", "Bi 0.64 0.64 1.01", "Cl 2.04 2.03 2.70", "Cl -1.50 2.70 2.65", "Cl 2.70 -1.50 2.65", "O -1.30 0.58 0.14", "O 0.58 -1.30 0.14", "Bi -3.38 0.67 1.30", "Bi 0.67 -3.38 1.30", "O 0.56 2.49 0.02", "O 2.49 0.56 0.02", "O -3.26 -1.33 0.06", "O -1.32 -3.26 0.06", "Bi -1.39 -1.39 -1.21"]}, {"charge": 0, "method": "HSE06", "net_spin_μB": 0, "structure": "One O lies 1.56 Å beyond the sheet's outer plane of atoms, in line with a site of Cl along the normal, with 1 Cl at 1.57 Å.", "Bader_charges_e": ["O -0.72"], "one_electron_levels_in_the_gap_eV": {"HSE06": ["1.48 (×2): filled, 70% on O, 25% on Cl, 5% on Bi"], "r²SCAN+rVV10 with spin–orbit coupling": ["1.50 (×4): filled"]}, "nearest_atoms": ["O 0.00 0.00 4.24", "Cl 0.03 -0.03 2.67", "Bi -1.91 1.92 1.28", "Bi -1.91 -1.98 1.28", "Bi 1.99 1.93 1.28", "Bi 2.00 -1.99 1.28", "Cl -3.83 -0.03 2.66", "Cl 0.04 3.84 2.66", "Cl 0.04 -3.90 2.66", "Cl 3.91 -0.03 2.66", "O -1.88 -0.03 0.04", "O 0.04 1.89 0.04", "O 0.04 -1.95 0.04", "O 1.96 -0.03 0.04"]}, {"charge": -1, "method": "HSE06", "net_spin_μB": 1, "structure": "One O lies 1.65 Å beyond the sheet's outer plane of atoms, in line with a site of Bi along the normal, with 1 Bi at 2.09 Å. Of the host's atoms, these have drawn apart: Bi–O from 2.30 to 3.06 Å (×4).", "largest_moments_μB": ["O 0.95"], "Bader_charges_e": ["O -0.62"], "one_electron_levels_in_the_gap_eV": {"HSE06": ["3.31: down, empty, 79% on O, 13% on Cl, 9% on Bi"], "r²SCAN+rVV10 with spin–orbit coupling": ["0.11: filled", "0.54: filled", "2.45: empty"]}, "charge_correction_eV": 0.6, "nearest_atoms": ["O 0.00 0.00 4.39", "Bi 0.00 0.00 2.30", "Cl 1.90 -1.90 2.84", "Cl -1.90 1.90 2.84", "Cl 1.96 1.96 2.73", "Cl -1.96 -1.96 2.73"]}, {"charge": -2, "method": "HSE06", "net_spin_μB": 0, "structure": "One Bi lies 2.20 Å outwards from a site of Bi, with 1 O at 1.89 Å and 4 Cl at 2.94 Å. From it, that site's other neighbours are 4 O at 4.12 Å. One O lies 2.69 Å beyond the sheet's outer plane of atoms, in line with a site of Bi along the normal, with 1 Bi at 1.89 Å.", "Bader_charges_e": ["Bi +1.69", "O -1.06"], "one_electron_levels_in_the_gap_eV": {"HSE06": ["0.22 (×2): filled, 81% on O, 12% on Cl, 7% on Bi", "0.37: filled, 40% on O, 34% on Cl, 26% on Bi"], "r²SCAN+rVV10 with spin–orbit coupling": ["0.23 (×2): filled", "0.60 (×2): filled", "0.64 (×2): filled"]}, "charge_correction_eV": 2.55, "nearest_atoms": ["Bi 0.00 0.00 3.48", "O 0.00 0.00 5.37", "O 0.00 2.08 -0.07", "O 2.08 0.00 -0.07", "O 0.00 -2.08 -0.07", "O -2.08 0.00 -0.07", "Cl 2.03 -2.03 2.82", "Cl -2.03 2.03 2.82", "Cl 2.03 2.03 2.83", "Cl -2.03 -2.03 2.83", "Bi 1.87 1.87 -1.18", "Bi 1.87 -1.87 -1.18", "Bi -1.87 1.87 -1.18", "Bi -1.87 -1.87 -1.18", "Bi 0.00 3.81 1.24", "Bi 0.00 -3.81 1.24", "Bi 3.81 0.00 1.24", "Bi -3.81 0.00 1.24", "Cl 0.00 0.00 -2.66", "O 1.97 3.88 0.05", "O 1.97 -3.88 0.05", "O 3.88 1.97 0.05", "O 3.88 -1.97 0.05", "O -3.88 1.97 0.05", "O -1.97 3.88 0.05", "O -3.88 -1.97 0.05", "O -1.97 -3.88 0.05"]}], "lowest_neutral_shapes_of_the_search": [{"method": "r²SCAN+rVV10, roughly, in the small cell", "above_the_lowest_eV": 0.0, "net_spin_μB": 0, "structure": "One O lies 1.51 Å beyond the sheet's outer plane of atoms, leaning from its nearest atom, with 1 Cl at 1.57 Å."}, {"method": "r²SCAN+rVV10, roughly, in the small cell", "above_the_lowest_eV": 0.0, "net_spin_μB": 0, "structure": "One O lies 1.54 Å beyond the sheet's outer plane of atoms, in line with a site of Cl along the normal, with 1 Cl at 1.57 Å."}, {"method": "r²SCAN+rVV10, roughly, in the small cell", "above_the_lowest_eV": 0.58, "net_spin_μB": 0, "structure": "One O lies 0.32 Å beyond the sheet's outer plane of atoms, in line with a site of Bi along the normal, with 1 Bi at 1.90 Å."}], "the_same_neutral_atoms_as_another_defect": {"lower_by_eV": {"HSE06": 1.55, "r²SCAN+rVV10": 1.62}, "method": "HSE06", "net_spin_μB": 0, "structure": "One O lies 2.07 Å from the sheet's middle plane, in line with a site of Cl along the normal, with 1 Cl at 1.68 Å. Of the host's atoms, these have drawn apart: Bi–Cl from 3.06 to 3.62 Å, Bi–Cl from 3.06 to 3.63 Å and Bi–Cl from 3.06 to 3.76 Å (×2)."}, "run_times": ["r²SCAN+rVV10 single point in our DFT code (54 atoms): 20 s on 4 vCPUs (AMD EPYC).", "r²SCAN+rVV10 rough relaxations of the search, up to eight in turn, in our DFT code, 16 runs (55 atoms): 79 to 3,130 s each on 4 vCPUs (AMD EPYC, Intel Xeon).", "relaxations with a learned potential, and not DFT (55 atoms): 7 s on one shared H100.", "relaxations with the learned potential PET-MAD, and not DFT (55 atoms): 270 s on 16 vCPUs (AMD EPYC).", "r²SCAN+rVV10 single point in our DFT code, 6 runs (150 to 151 atoms): 66 to 222 s each on 16 vCPUs (AMD EPYC, Intel Xeon).", "r²SCAN+rVV10 relaxation in our DFT code, 10 runs (151 atoms): 106 to 1,715 s each on 16 vCPUs (AMD EPYC, AMD EPYC 9755, Intel Xeon).", "HSE06 single point in our DFT code (150 atoms): 15 s on one H200.", "HSE06 relaxation in our DFT code, 16 runs (151 atoms): 19 to 159 s each on one H100.", "r²SCAN+rVV10 search for a lower electronic state in our DFT code, 5 runs (151 atoms): 307 to 411 s each on 16 vCPUs (AMD EPYC, AMD EPYC 9755, Intel Xeon).", "HSE06 search for a lower electronic state in our DFT code, 6 runs (151 atoms): 53 to 115 s each on one H100.", "screened hybrid single point in our DFT code (150 atoms): 45 s on one H200.", "screened hybrid single point with a search for a lower electronic state in our DFT code, 5 runs (151 atoms): 62 to 291 s each on one H100.", "rev-vdW-DF2 single point in our DFT code (150 atoms): 45 s on 16 vCPUs (AMD EPYC).", "rev-vdW-DF2 relaxation with a search for a lower electronic state in our DFT code, 5 runs (151 atoms): 150 to 841 s each on 16 vCPUs (AMD EPYC, Intel Xeon).", "r²SCAN+rVV10 spin–orbit single point in our DFT code (150 atoms): 15 s on one H200.", "r²SCAN+rVV10 spin–orbit single point with a search for a lower electronic state in our DFT code, 4 runs (151 atoms): 16 to 64 s each on one H100."]}